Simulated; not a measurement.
{"formula": "RbTbZnTe3", "space_group": "Cmcm", "property": "band gap", "method": {"name": "HSE06, without phonons or spin–orbit coupling, but for the values that name the coupling", "program": "our DFT code", "known_error": "In our tests on six semiconductors with 4f electrons in the core, HSE06's gap was narrower than the measured one, mostly an edge of absorption, by 0.35 eV on average and by up to 0.6."}, "notes": ["Real 4f levels can lie within the gap, and absorb light below it.", "Coordinates of k are in the reciprocal axes of the conventional cell.", "The remaining notes are on the crystal's structure and ground state.", "Tb is calculated as trivalent, with its 4f electrons held in the core, so their moment and levels are left out. Its PAW file is pslibrary's, regenerated with an added f projector that was set by agreement with VASP.", "The ground state's values with spin–orbit coupling are our DFT code's without it, plus the changes that VASP finds in r²SCAN, since our DFT code can't add it with our PAW files that hold 4f electrons in the core."], "caution": "The crystal's structure or ground state is in some doubt; see the notes after the results.", "structure": {"cell": {"a": 4.382, "b": 15.953, "c": 11.621}, "sites": [["Rb", "4c", 0, 0.2527, 0.25], ["Tb", "4a", 0, 0, 0], ["Zn", "4c", 0, 0.5388, 0.25], ["Te", "4c", 0, 0.9356, 0.25], ["Te", "8f", 0, 0.3711, 0.56]], "relaxed_in": "r²SCAN+rVV10", "starting_structure": "a calculated one from the Open Quantum Materials Database"}, "values": {"band_gap_eV": 2.04, "gap_type": "indirect", "valence_top_at": "Γ", "conduction_bottom_at": "zone-boundary point k = (0, 1, 0)", "least_direct_gap_eV": 2.08, "least_direct_gap_at": "Γ", "band_gap_with_spin_orbit_eV": 1.81, "least_direct_gap_with_spin_orbit_eV": 1.85}, "ground_state": {"method": "r²SCAN+rVV10", "program": "our DFT code", "energy_above_hull_meV_per_atom": 0, "band_gap_eV": 1.67, "band_gap_with_spin_orbit_eV": 1.45, "magnetic_order_without_4f_moments": "none"}, "notes_on_the_results": {"notes": ["The gap with spin–orbit coupling is HSE06's, less the 0.23 eV that the coupling takes from the gap in VASP's r²SCAN on this structure. That is only an estimate, and may be too wide, since VASP's band edges weren't searched for. The least direct gap with it is estimated in the same way. The coupling can't be added in our DFT code, since our PAW files with 4f electrons in the core are only scalar-relativistic.", "The remaining notes are on the crystal's structure and ground state.", "The ground state's band edges weren't searched for again with spin–orbit coupling, so its gap with that may be too wide."]}, "run_times": {"this_property": ["Our DFT code, HSE06 single point with band energies (12 atoms, 24 k-points, bands at 3 k-points): 2.6 min on 16 vCPUs (AMD EPYC)."]}}